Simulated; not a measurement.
{"property": "adsorption energy", "adsorbate": "AlEt3", "adsorbate_name": "triethylaluminium", "adsorbate_formula": "C6H15Al", "surface": "bare CoSi₂(111), ending in a Si–Co–Si trilayer", "series": ["Adsorption of compounds of Al on bare CoSi₂(111), ending in a Si–Co–Si trilayer, changing the ligands", "Adsorption of AlEt3 on bare silicides and aluminides, changing the compound"], "definition": "The energy of the slab with one adsorbate, less those of the relaxed clean slab and the free adsorbate, so that a negative one means binding. It has no zero-point, thermal or spin–orbit term.", "method": "Plane-wave PAW DFT, with a dipole correction and Gaussian smearing of 0.2 eV, extrapolated to none. r²SCAN+rVV10 relaxed the slabs at a cutoff of 570 eV with a shifted 3×3 mesh. rev-vdW-DF2 and vdW-DF2 each relaxed the lowest structure and its references again, with no search of its own (so a looser form may be lower in it) and with the slab scaled to its own lattice, at 510 eV (570 for vdW-DF2). The free adsorbate is in a box, at Γ with 0.01 eV of smearing, relaxed from a conformer that the learned potential OrbMol chose. The DFT code's cutoffs are the middle of a smooth edge, and its single points have its search for lower electronic states. The slab's runs have no spin.", "slab": "The slab was cut from the bulk crystal, with 3 Si–Co–Si trilayers. The lowest is held at the bulk's places. Its cell has 54 Si and 27 Co, and one adsorbate on one side, which is 0.91 per nm².", "search": "The learned potential PET-MAD with D3 and another learned potential proposed poses from 240 starts and 48 further moves. DFT took a few steps in 17 trials, and went on to relax 9. The search was for the whole molecule, and didn't look for its reactions, whose products may lie much lower. Starts were put in contact, so a barrier may lie between the gas and a structure here.", "known_errors": "This sort of face wasn't checked against measurements. On others r²SCAN+rVV10 mostly bound small adsorbates too strongly, with mean errors of 23% for atoms, radicals and CO on bare metals, 31% for other molecules there and 41% on bare conducting compounds. Against the RPA on its own structures, on Cu, Ru, Mo and TiN, r²SCAN+rVV10 bound molecules more strongly by 0.42 eV on average (44%, in 38 cases), and atoms and radicals by 0.45 eV (12%, in 17). rev-vdW-DF2 did so by 21% and 13%. In 70 random cases, two searches that were at least as thorough as this one differed by over 0.05 eV in five (by up to 1.2 eV, or about 50%), and in a sixth only one of them found a minimum with the molecule whole. So a lower structure is missed in a few per cent or more. In 25 cases, 1.3 to 2 times the area moved the energy by 0.02 eV on average (1%), and 0.19 at most. On ten metallic faces two more held layers moved CO's and O's energies by 0.06 eV on average (2%), and by 0.13 at most.", "notes": ["The energies count from a single molecule, but its vapour can be largely dimers or larger clusters, from which it would bind less strongly."], "adsorption_energy_eV": {"r²SCAN+rVV10": -1.02, "rev-vdW-DF2": -0.81, "vdW-DF2": 0.05}, "agreement": "The functionals disagree on the sign, which is negative only in r²SCAN+rVV10 and rev-vdW-DF2. They span 1.07 eV, or 105% of r²SCAN+rVV10's value.", "lower_product_from_another_start": {"about": "So in r²SCAN+rVV10 the whole adsorbate is at best metastable. The barrier to this wasn't calculated and may be high, and other products may lie lower.", "binding": "It is split into C2H5Al (bonded to the surface's Co and Si) and 2 × C2H5 (bonded to the surface's Si). Within the adsorbate 2 Al–C bonds opened.", "energy_from_the_same_zero_eV": {"r²SCAN+rVV10": -3.79, "rev-vdW-DF2": -3.42, "vdW-DF2": -2.15}}, "in_r²SCAN+rVV10": {"geometry": {"about": "A bond here is a distance within 0.4 Å of the sum of two covalent radii, or 0.3 Å with H.", "binding": "Its Al is bonded to 1 Co and 1 Si of the surface; 1 of its C is bonded to 1 Co of the surface.", "bonds_to_the_surface": {"adsorbate Al (which had bonds to 3 C) to surface Co": {"ang": [2.57], "bond_index_ICOBI": [0.22]}, "adsorbate C (which had bonds to 1 C, 2 H and 1 Al) to surface Co": {"ang": [2.17], "bond_index_ICOBI": [0.38]}, "adsorbate Al (which had bonds to 3 C) to surface Si": {"ang": [2.56], "bond_index_ICOBI": [0.48]}}, "height_of_its_lowest_C_over_the_outermost_Si_ang": 2.01, "its_most_changed_bonds_free_and_adsorbed_ang": {"Al–C": [[1.963, 2.282], [1.963, 1.994], [1.963, 1.985]], "C–H": [[1.099, 1.117], [1.099, 1.093], [1.099, 1.094], [1.098, 1.102]]}, "angles_free_and_adsorbed_deg": {"at its bonded Al": [[119.9, 120.0, 120.1], [103.4, 109.8, 111.6]]}, "largest_move_in_the_slab_but_for_H_ang": {"Co": 0.62}, "shortest_distance_to_its_periodic_images_ang": 4.9}, "parts_of_the_energy_eV": {"straining_the_slab": 0.78, "straining_the_adsorbate": 2.05, "between_its_periodic_images_without_the_slab": -0.01, "joining_the_two_in_those_shapes": -3.84}, "rVV10's_term_within_the_whole_eV": -0.65, "bader_charges_e": {"net_on_the_adsorbate's_atoms": 0.37, "at_its_closest_bonds_before_and_after": {"adsorbate C (which had bonds to 1 C, 2 H and 1 Al)": [-0.7, -0.43], "surface Co": [-1.02, -0.66], "adsorbate Al (which had bonds to 3 C)": [2.32, 2.27], "surface Si": [0.41, 0.16]}}, "dipole_of_the_free_adsorbate_debye": 0.01, "work_function_clean_and_covered_eV": [5.33, 4.69], "d_band_centre_of_the_clean_site_from_the_fermi_level_eV": {"Co": -1.28}, "structure": {"about": "In Å, from the slab's nearest atom, with z along the outward normal.", "cell_ang": [[11.259, 0.0, 0.0], [-5.629, 9.75, 0.0], [0.0, 0.0, 29.0]], "adsorbate": ["Al -0.54 -1.35 2.12", "C -3.00 -2.32 3.42", "C -2.16 -1.06 3.24", "H -3.76 -2.20 4.20", "H -3.53 -2.58 2.50", "H -2.40 -3.19 3.70", "H -1.74 -0.74 4.21", "H -2.80 -0.24 2.90", "C 2.04 -2.05 3.52", "C 0.72 -2.62 2.98", "H 1.88 -1.25 4.25", "H 2.64 -2.82 4.01", "H 2.66 -1.64 2.72", "H 0.94 -3.48 2.34", "H 0.14 -3.03 3.82", "C -0.49 1.72 2.75", "C 0.41 0.72 2.01", "H -1.55 1.54 2.58", "H -0.31 1.68 3.83", "H -0.29 2.74 2.43", "H 0.70 -0.06 2.76", "H 1.41 1.14 1.86"], "nearest_atoms_of_the_slab": ["Co 0.00 0.00 0.00", "Si -1.97 -1.13 0.01", "Si -0.01 2.25 -0.07", "Si -0.02 -4.37 -0.03", "Si 1.93 -1.17 0.03", "Si -3.76 -4.35 0.03", "Si 3.74 2.17 0.01", "Co 1.85 -3.27 -0.69", "Si 1.83 1.04 -1.36", "Co 1.86 3.24 -0.66", "Si -3.78 2.17 -0.01", "Co -1.89 3.23 -0.69", "Si -5.65 -1.09 0.04", "Co 3.72 -0.02 -0.62", "Co -1.88 -3.25 -0.62", "Si -0.01 -2.12 -1.37", "Co -3.77 -0.01 -0.66", "Si 3.72 -4.35 0.01", "Co -5.64 -3.26 -0.62"]}}, "as_the_other_functionals_relaxed_it": {"rev-vdW-DF2": {"lattice_longer_by_percent": 0.8, "binding": "Its Al is bonded to 1 Co and 1 Si of the surface; 1 of its C is bonded to 1 Co of the surface. Within the slab 1 Co–Si bond opened.", "bond_from_its_Al_to_Co_ang": 2.58}, "vdW-DF2": {"lattice_longer_by_percent": 3.1, "binding": "Its Al is bonded to 1 Co and 1 Si of the surface; 1 of its C is bonded to 1 Co of the surface. Within the slab 1 Co–Si bond opened.", "bond_from_its_Al_to_Co_ang": 2.62}}, "orbital_levels_from_the_vacuum_eV": {"about": "An empty level within 1.2 eV of the vacuum is left out.", "r²SCAN+rVV10": {"free_adsorbate": {"highest_filled": -5.91}}}, "runs_below": "They are those on the slab with its adsorbate, and any that ran out of memory. The references' had like inputs, and are left out with their warnings. The first steps were stopped after six on purpose, which the DFT code can call a failure.", "run_times": ["relaxations with a learned potential, and not DFT (103 atoms): 54 s on one shared H100.", "search for poses with the learned potential PET-MAD-S 1.6.0 and D3 (103 atoms): 1,561 s on 16 vCPUs (AMD EPYC).", "r²SCAN+rVV10 first steps from several poses in the DFT code, 5 runs (103 atoms): 649 to 3,150 s each on 8 vCPUs (AMD EPYC, Intel Xeon).", "r²SCAN+rVV10 relaxation, 9 runs (103 atoms): 173 to 2,688 s each on 8 vCPUs (AMD EPYC, Intel Xeon).", "r²SCAN+rVV10 single point, 2 runs (103 atoms): 332 to 501 s each on 8 vCPUs (AMD EPYC).", "rev-vdW-DF2 relaxation, 2 runs (103 atoms): 758 to 1,940 s each on 8 vCPUs (AMD EPYC, Intel Xeon).", "rev-vdW-DF2 single point, 2 runs (103 atoms): 79 to 88 s each on 8 vCPUs (AMD EPYC).", "vdW-DF2 relaxation, 2 runs (103 atoms): 1,047 to 1,197 s each on 8 vCPUs (AMD EPYC).", "vdW-DF2 single point, 2 runs (103 atoms): 214 to 340 s each on 8 vCPUs (Intel Xeon)."]}